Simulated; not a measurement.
{"material": "Fm-3m Ag(111) on Fddd TiSi₂(010)", "family": "joints between two conductors", "design": {"substrate": "TiSi2", "film": "Ag", "fit": 1}, "method": "One abrupt interface between two stoichiometric slabs in vacuum, at 0 K, with the film strained to the substrate. Indices are on the axes of each space group's standard setting. Each crystal was relaxed beforehand in r²SCAN+rVV10 in VASP. The learned potential PET-MAD ranked its faces and endings, and with D3 chose the arrangement, and but for magnetic metals and some other magnets set the film's thinning and inner displacements and each slab's far face, which DFT holds as they are. r²SCAN+rVV10 in our DFT code (PAW, 480 eV, dipole correction) relaxed up to 6 Å on each side of the interface, and the same atoms of each slab alone, for up to three pairs of endings. The values are those of the pair with the highest work of separation less the cost of its two cuts, which is the potential's less what the bare slabs gain in DFT.", "check_against_measurements": {"summary": "The works were compared with published values for 30 pairs. The 6 pairs of solid elements, whose values rest on estimated surface energies, were 0.27 J/m² off (root mean square), but the 24 of a metal on a carbide, nitride or boride, mostly measured as liquid drops and then raised by 28% (the median by which the solid metals' calculated surface energies exceed their liquids' measured surface tensions), were 1.3 J/m² too high on average, and their differences hardly beat predicting none (1.15 against 1.26 J/m²). The work functions of 41 faces, nearly all of elements, were 0.31 eV off, and 0.11 eV too low on average. Works between other compounds, and the distance, are unchecked. About a fifth of the library was added after this comparison: most of its magnets, ordered alloys and semimetals, every crystal of over 24 atoms, and those with Pr, Nd or a noble gas.", "properties": {"work of separation": {"bar": "missed, with an error in a change of 1.18 J/m², against a bar of 0.45 and 1.44 for predicting no change", "least_change_taken_as_resolved": "1.45 J/m²"}, "contact potential": {"bar": "missed, with an error in a change of 0.41 eV, against a bar of 0.30 and 0.82 for predicting no change", "least_change_taken_as_resolved": "0.45 eV"}}}, "warnings": ["Nothing tests how far the two crystals would react in time, or whether this interface could be grown. Other faces, endings or oxygen contents can give very different values."], "substrate": {"formula": "TiSi2", "space_group": "Fddd", "lattice_lengths_A": [4.777, 8.226, 8.508], "face": "(010)", "cells_in_the_ending": 1, "outer_planes_before_relaxing": "Si, Ti at 0.7 Å, Si at 1.4 Å, Si at 2.1 Å", "on_the_relaxed_bare_face": "each element's outermost atom lies at a depth of 0.0 Å for Si and 0.6 Å for Ti", "bare_work_function_eV": 4.59}, "film": {"formula": "Ag", "space_group": "Fm-3m", "lattice_lengths_A": [4.083, 4.083, 4.083], "face": "(111)", "cells_in_the_ending": 1, "outer_planes_before_relaxing": "Ag, Ag at 2.4 Å", "note": "The lattice lengths are the unstrained crystal's, and the bare levels the strained film's.", "bare_work_function_eV": 4.64}, "fit": "3 cells of Ag(111) on 1 of TiSi₂(010), with [11-2] along [100], in 20.3 Å² and 33 atoms; the film is strained by −1.8% and −4.5% in the plane and +2.6% along its normal", "values": {"work_of_separation_J_per_m2": 2.27, "shortest_distance_across_A": 2.51, "contact_potential_eV": 0.05}, "standard_errors": {}, "definitions": {"work_of_separation_J_per_m2": "The energy to part the interface into two relaxed slabs, with the film still strained.", "shortest_distance_across_A": "The shortest distance between an atom of the substrate and one of the film.", "contact_potential_eV": "The film's work function less the substrate's, on the bare faces that join."}, "search": ["the learned potential PET-MAD, with D3's dispersion, relaxed 32 placings, and has a work of separation of 2.53 J/m² for this one", "TiSi₂ ends, before relaxing and in one cell of its face, in Si, Ti at 0.7 Å, Si at 1.4 Å, Si at 2.1 Å"], "other_endings": [], "bonding": "shortest distance across 2.51 Å (Ag–Si, the film's atom first); contacts within 1.17 times their covalent radii and 0.7 Å of both atoms' shortest: Ag–Si 24.6 per nm² at 2.51–2.80 Å, Ag–Ti 19.7 per nm² at 3.00–3.21 Å", "structure": {"cell_A": [[4.777, 0.0, 0.0], [2.389, 4.254, 0.0], [0.0, 0.0, 35.84]], "symbols": "Si Ti Si Si Ti Si Si Ti Si Si Ti Si Si Ti Si Si Ti Si Ag Ag Ag Ag Ag Ag Ag Ag Ag Ag Ag Ag Ag Ag Ag", "substrate_atoms": 18, "positions_from_the_learned_potential_A": [[3.57, 2.12, 6.51], [2.39, 4.25, 7.04], [5.97, 2.13, 7.78], [2.39, 0.0, 8.19], [3.58, 2.13, 9.12], [4.78, 0.0, 9.8], [5.97, 2.13, 10.36], [2.39, 0.0, 11.09], [3.58, 2.13, 11.81], [0.0, 0.0, 12.43], [5.97, 2.13, 13.16], [4.78, 4.25, 13.88], [3.58, 2.13, 14.42], [7.17, 4.25, 15.16], [1.19, 2.12, 16.01], [4.77, 4.25, 16.43], [3.58, 2.12, 17.14], [7.16, 4.24, 17.72], [6.51, 4.24, 29.33], [4.9, 1.4, 26.9], [3.28, 1.4, 24.49], [6.41, 4.24, 22.09], [4.79, 1.45, 19.77], [4.13, 2.82, 29.33], [4.9, 4.24, 26.9], [3.28, 4.24, 24.49], [4.05, 2.84, 22.08], [4.78, 4.25, 19.2], [1.74, 1.4, 29.33], [2.52, 2.82, 26.9], [5.67, 2.82, 24.49], [1.66, 1.38, 22.08], [2.39, 2.79, 19.77]], "relaxed_positions_A": [[3.57, 2.12, 6.51], [2.39, 4.25, 7.04], [5.97, 2.13, 7.78], [2.39, 0.0, 8.19], [3.58, 2.13, 9.12], [4.78, 0.0, 9.8], [5.97, 2.13, 10.36], [2.39, 0.0, 11.09], [3.58, 2.13, 11.81], [0.0, 0.0, 12.43], [5.97, 2.13, 13.2], [4.78, 4.25, 13.87], [3.58, 2.13, 14.48], [7.17, 4.25, 15.21], [1.19, 2.13, 15.97], [4.77, 4.25, 16.51], [3.58, 2.13, 17.19], [7.16, 4.25, 17.8], [6.53, 4.22, 29.43], [4.92, 1.38, 26.99], [3.29, 1.39, 24.59], [6.41, 4.24, 22.19], [4.78, 1.45, 19.85], [4.14, 2.8, 29.43], [4.92, 4.22, 26.99], [3.29, 4.22, 24.59], [4.05, 2.84, 22.16], [4.77, 4.25, 19.26], [1.75, 1.38, 29.43], [2.53, 2.8, 26.99], [5.68, 2.8, 24.59], [1.66, 1.39, 22.16], [2.38, 2.8, 19.85]], "largest_force_eV_per_A": 0.016}, "run_times": ["structure search with the learned potential PET-MAD and D3 (33 atoms): 61 s on 16 vCPUs (AMD EPYC).", "r²SCAN+rVV10 relaxation of a slab in our DFT code, 3 runs (15 to 33 atoms): 14 to 47 s each on 16 vCPUs (AMD EPYC).", "r²SCAN+rVV10 single point of a slab in our DFT code, 3 runs (15 to 33 atoms): 16 to 51 s each on 16 vCPUs (AMD EPYC)."]}